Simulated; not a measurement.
{"formula": "MgPt4", "space_group": "Imma", "property": "relaxed structure and formation energy", "method": {"name": "r²SCAN", "program": "our DFT code", "known_error": "On alloys and other crystals with few anions or none in our tests, it missed measured formation enthalpies by 0.05 eV per atom and volumes by 1.5% on average. Its competing phases and elements may have used any of our builds. Put on one zero, their energies agreed within 0.13 meV per atom in nine of ten, but about one magnetic run in fifty ended in another state."}, "notes": ["A learned potential took the relaxation's first steps, and DFT finished it. No distortion of lower symmetry was looked for, except any that an order of spins or orbitals brings, so the crystal may be unstable against one.", "The values with spin–orbit coupling rest on a further run, with no atom moved. All the others leave it out. In our tests on six compounds, our DFT code and VASP differed by 0.01 eV per atom on average in the coupling's effect on the formation energy.", "The hull is built from a list of measured and predicted phases of these elements, in the same method. Most of those were relaxed by a learned potential and then loosely by DFT, which in a few left the potential's cell as it was.", "In our tests the cohesive energies of 22 transition metals missed by 0.4 eV per atom on average, and a compound carries its elements' errors in proportion.", "The states at the Fermi level are averaged over about 0.1 eV.", "A label such as Pt1 counts that element's sites, in the structure's order.", "The formation energy is relative to hcp Mg and fcc Pt.", "Our list of phases has no other structure of this formula, so none was compared."], "structure": {"cell": {"a": 4.081, "b": 5.485, "c": 13.911}, "sites": [["Mg", "4e", 0, 0.25, 0.3965], ["Pt", "4a", 0, 0, 0], ["Pt", "4e", 0, 0.25, 0.5987], ["Pt", "8h", 0, 0.0036, 0.8082]], "relaxed_in": "r²SCAN", "before_relaxation": {"source": "a calculated one from the Alexandria database", "space_group": "Imma", "cell": {"a": 4.132, "b": 5.524, "c": 13.965}, "sites": [["Mg", "4e", 0, 0.25, 0.397], ["Pt", "4a", 0, 0, 0], ["Pt", "4e", 0, 0.25, 0.6], ["Pt", "8h", 0, 0.003, 0.8079]]}}, "values": {"formation_energy_eV_per_atom": -0.448, "energy_above_hull_meV_per_atom": 66, "cohesive_energy_eV_per_atom": 5.33, "band_gap_eV": 0.0, "states_at_fermi_level_per_eV_per_atom": 0.62, "unenhanced_sommerfeld_coefficient_mJ_per_K2_per_mol_of_atoms": 1.47, "density_g_per_cm3": 17.16, "volume_Å3_per_atom": 15.57, "magnetic_order": "none", "formation_energy_with_spin_orbit_eV_per_atom": -0.421, "band_gap_with_spin_orbit_eV": 0.0, "states_at_fermi_level_with_spin_orbit_per_eV_per_atom": 0.63, "dimensions_of_bonding": 3, "is_polar": false, "nearest_neighbours_Å": {"Pt–Pt": 2.6, "Mg–Pt": 2.74}, "neighbours": {"Mg": "13 Pt at 2.74 to 3.17 Å", "Pt1": "8 Pt (2 at 2.67, 2 at 2.74 and 4 at 2.82 Å) and 4 Mg at 2.85 Å [cuboctahedron]", "Pt2": "3 Mg (2 at 2.74 and 1 at 2.81 Å) and 10 Pt (4 at 2.77, 4 at 2.82 and 2 at 3.21 Å)", "Pt3": "8 Pt (7 at 2.60 to 2.78 and 1 at 3.21 Å) and 3 Mg (2 at 2.76 and 1 at 3.17 Å)"}, "shortest_distances_of_other_pairs_Å": {"Mg–Mg": 3.98}, "lowest_mixture_of_other_formulas": [{"formula": "MgPt3", "space_group": "Pm-3m", "share_of_atoms": 0.6, "formation_energy_eV_per_atom": -0.625, "structure_is_from": "the Materials Project"}, {"formula": "MgPt7", "space_group": "Fm-3m", "share_of_atoms": 0.4, "formation_energy_eV_per_atom": -0.348, "structure_is_from": "the Materials Project"}], "energy_above_that_mixture_meV_per_atom": 66}, "notes_on_the_results": {"notes": ["No lower state came from starting with parallel spins."]}, "run_times": {"relaxation_and_ground_state": ["The learned potential PET-MAD, first guess at the structure, which DFT may not use (10 atoms): 10 s on 4 vCPUs (Intel Xeon).", "Our DFT code, r²SCAN single point, 5 runs (10 atoms): from 11 s (200 k-points, light settings) to 42 s (576 k-points) on 4 vCPUs, summing to 2.0 min.", "Our DFT code, r²SCAN relaxation (10 atoms, 240 k-points, 6 steps): 11 s on 16 vCPUs (Intel Xeon).", "Our DFT code, r²SCAN single point with band energies (10 atoms, 320 k-points, bands at 233 k-points): 7 s on 16 vCPUs (AMD EPYC).", "Our DFT code, r²SCAN single point with density of states (10 atoms, 144 k-points, 1,152-point k-mesh for the density of states): 23 s on 16 vCPUs (Intel Xeon).", "Our DFT code, r²SCAN+SOC single point with density of states (10 atoms, 144 k-points, 1,152-point k-mesh for the density of states): 38 s on 16 vCPUs (Intel Xeon).", "Together these used 30 vCPU-minutes."]}}